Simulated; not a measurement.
{"formula": "BaV4F12", "space_group": "I4/mmm", "property": "magnetic ground state among collinear orders", "method": {"name": "r²SCAN+U (U = 1 eV on V)", "program": "dft", "known_error": "On oxides and halides with a U in our tests, it told rightly whether a magnet has a net moment or is an antiferromagnet in 158 of 184, missed measured ordered moments by 0.3 μB on average, and gave an order to 10 of 11 that really have none. Its competing phases and elements may have used any of our builds. Put on one zero, their energies agreed within 0.13 meV per atom in nine of ten, but about one magnetic run in fifty ended in another state."}, "notes": ["The moments are spins alone, and a site's is that within a sphere whose radius is about 0.4 of its atom's shortest bond.", "With a U, an order of the d orbitals can distort a crystal far more than it really does."], "caution": "Some of these results are doubtful; see the notes after them.", "values": {"magnetic_order": "antiferromagnetic", "kind_of_order_is_decided_in_this_method": true, "net_moment_μB_per_formula_unit": 0.0, "site_moments_μB": {"V": [1.91, -1.91]}, "list_of_orders": [{"order": "the ground state's order (spins opposed in half of the V–V pairs at 4.00 Å and all at 4.05 Å)", "energy_meV_per_magnetic_atom": -28}, {"order": "spins opposed in none of the V–V pairs at 4.00 Å and all at 4.05 Å", "energy_meV_per_magnetic_atom": -26}, {"order": "spins opposed in half of the V–V pairs at 4.00 Å and none at 4.05 Å", "energy_meV_per_magnetic_atom": -22}, {"order": "spins opposed in half of the V–V pairs at 4.00 Å and half at 4.05 Å", "energy_meV_per_magnetic_atom": -2.8}, {"order": "parallel spins", "energy_meV_per_magnetic_atom": 0}, {"order": "spins opposed in all of the V–V pairs at 4.00 Å and all at 4.05 Å", "energy_meV_per_magnetic_atom": 46}]}, "structure": {"cell": {"a": 8.061, "c": 7.958}, "sites": [["Ba", "2a", 0, 0, 0], ["V", "8f", 0.25, 0.25, 0.25], ["F", "8h", 0.2441, 0.2441, 0], ["F", "16n", 0, 0.2418, 0.2405]], "relaxed_in": "r²SCAN+U (U = 1 eV on V)", "starting_structure": "a calculated one from the Alexandria database"}, "ground_state": {"method": "r²SCAN+U", "program": "dft", "energy_above_hull_meV_per_atom": 35}, "notes_on_the_results": {"notes": ["By their coarse meshes of k-points, the list's energies can be several meV off.", "The crystal's relaxation began in space group Fmmm with 17 atoms in the primitive cell, and ended within 0.03 Å of the higher symmetry of space group I4/mmm.", "Spins are parallel out to 3.98 Å, and opposed in all of the V–V pairs at 4.03 Å and in all at 5.66 Å. The spins form alternating (110) layers, 2.9 Å apart. The pairs that F bridges at over 140° are V–F–V at 3.98 Å (176°), all parallel; and V–F–V at 4.03 Å (174°), all opposed.", "This is the lowest state found from eight collinear starts. The list's distances and energies, per V, are from rougher runs with fewer k-points, on the structure relaxed from parallel spins. With the two compared states relaxed and with the full k-points, this state lies 19.6 meV per V below parallel spins. The list leaves out further states, from +1.7 up.", "The electrons with a U may settle in several states, and this is the lowest that a search found in this cell. The orbitals with a U have less symmetry than the starting structure, and the atoms were free to follow.", "The crystal comes out as a metal with its U, which suits insulators: a U favours moments, and an order of charges or orbitals that would open a gap can be missed."]}}